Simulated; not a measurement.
{"material": "HfRh₃ on 6H-SiC(000-1)", "family": "contacts to silicon carbide", "design": {"semiconductor": "6H-SiC", "face": "(000-1)", "contact": "HfRh3"}, "name": "HfRh₃ on 6H-SiC(000-1)", "semiconductor": "6H-SiC", "semiconductor_face": "(000-1)", "contact": "HfRh3", "contact_structure": "relaxed from COD 1537856", "contact_space_group": "Pm-3m", "spin": "none, so any magnetic order is left out", "terminating_element": null, "segregated_element": null, "method": "Periodic cells of alternating semiconductor and contact, each with two interfaces and its own orientation of the contact, which takes the strain. The learned potential PET-MAD chose each cell's endings and arrangement. Our DFT code then relaxed all but the semiconductor's middle in r²SCAN (PAW, 480 eV). A barrier joins r²SCAN's Fermi level to the bulk's HSE06 band edges through the electrostatic potential in that middle, with spin–orbit coupling in the valence edge. It is the named face's, and the interface energy is the mean of that face's and the opposite one's. The interface energy is against the bulk semiconductor and the strained contact, whose strain energy is the learned potential's, at the chemical potentials given, which are in the middle of any range that is left free, and against the pure element for any added atoms. That with no reservoir has each cell at the potentials that favour it least, of those that the two crystals allow. A relaxation has settled once its forces are under 0.12 eV/Å and the next step promises under 0.03 eV, or once they are under 0.35 eV/Å and two steps have gained under 0.03 eV.", "check_against_measurements": {"summary": "This method failed its comparison with measurements on such contacts. Against 8 published barriers of cleanly laid or reacted contacts on bare 6H-SiC, it was 0.39 eV off (root mean square), and 0.18 eV too high on average. Seven more, on oxygen-covered 3C-SiC, were 0.71 eV too low. Over all 15, the difference between two contacts was 0.51 eV off, which is worse than the 0.41 eV of predicting none, and had the right sign in only 12 of 23 pairs that differ by 0.2 eV or more. Most compounds, and interface energies, are unchecked. The calculated gaps are 0.11 to 0.14 eV under the measured ones in Hara's thesis (Kyoto University). So these values are this method's, and aren't known to be a real contact's.", "properties": {}}, "notes": ["on this polar face the barrier is rough, as the potential's slope in the semiconductor's middle is followed in a straight line to the face", "every interface is clean and at 0 K; the search lets the outer 3 to 4 Å of each crystal mix, which for a reactive metal can take up most or all of the contact, as that may be only 11 Å thick", "the search is short and can miss the lowest arrangement, and the barriers have no image lowering or band bending", "the k-mesh is shifted to leave out the zone's centre, so states at a band's very edge aren't sampled; a negative barrier means that the Fermi level lies in the band, and its size is rough", "VASP supplied the band edges' small steps from the k-mesh to the true extrema, and the spin–orbit shift", "the search could add or remove outer atoms, so the element that meets the contact needn't be the one that usually ends this face"], "caution": "Some of these results are doubtful; see the notes after them.", "electron_barrier_eV": 1.18, "hole_barrier_eV": 1.73, "hse06_band_gap_eV": 2.91, "interface_energy_J_per_m2": 0.96, "interface_energy_with_no_reservoir_J_per_m2": 1.67, "values_are": "means over the cells", "cells_without_a_result": 0, "barrier_standard_error_eV": 0.42, "barrier_standard_error_is": "from these cells' scatter", "chemical_potentials_against_the_elements_eV": {"Si": -0.36, "C": -0.36, "Hf": -1.56, "Rh": -0.52}, "cells": [{"contact_face": "(100)", "contact_strains_percent": [-0.0, -3.8], "area_angstrom2": 73.8, "formula": "C72Hf15Rh54Si82", "electron_barrier_eV": 0.76, "hole_barrier_eV": 2.15, "interface_energy_J_per_m2": 0.9, "rough_electron_barrier_at_the_opposite_face_eV": 0.98, "k_mesh": [6, 2, 1], "largest_force_eV_per_angstrom": 0.111, "relaxation_settled": true, "thickest_mixed_layer_angstrom": 0.6, "contact_atoms": 69, "contact_atoms_over_3.6_angstrom_from_the_semiconductors": 40, "structure_from_the_learned_potential": {"lattice_angstrom": [[4.615, 2.664, 0.0], [-9.23, 10.658, 0.0], [-0.327, -0.386, 35.68]], "species": ["Hf", "Rh", "Hf", "Rh", "Rh", "Hf", "Rh", "Rh", "Hf", "Hf", "Si", "Rh", "Rh", "Rh", "Rh", "Rh", "Rh", "Rh", "Rh", "Rh", "Si", "Si", "Si", "Si", "Si", "Si", "Si", "Si", "Si", "C", "C", "C", "C", "C", "C", "C", "C", "C", "Si", "Si", "Si", "Si", "Si", "Si", "Si", "Si", "Si", "C", "C", "C", "C", "C", "C", "C", "C", "C", "Si", "Si", "Si", "Si", "Si", "Si", "Si", "Si", "Si", "C", "C", "C", "C", "C", "C", "C", "C", "C", "Si", "Si", "Si", "Si", "Si", "Si", "Si", "Si", "Si", "C", "C", "C", "C", "C", "C", "C", "C", "C", "Si", "Si", "Si", "Si", "Si", "Si", "Si", "Si", "Si", "C", "C", "C", "C", "C", "C", "C", "C", "C", "Si", "Si", "Si", "Si", "Si", "Si", "Si", "Si", "Si", "C", "C", "C", "C", "C", "C", "C", "C", "C", "Si", "Si", "Si", "Si", "Si", "Si", "Si", "Si", "Si", "C", "C", "C", "C", "C", "C", "C", "C", "C", "Si", "Si", "Si", "Si", "Si", "Si", "Si", "Si", "Si", "C", "C", "C", "C", "C", "C", "C", "C", "C", "Si", "Si", "Si", "Si", "Si", "Si", "Si", "Si", "Si", "Rh", "Rh", "Rh", "Rh", "Rh", "Rh", "Rh", "Rh", "Rh", "Rh", "Rh", "Rh", "Rh", "Rh", "Rh", "Hf", "Hf", "Hf", "Hf", "Hf", "Rh", "Rh", "Rh", "Rh", "Rh", "Rh", "Rh", "Rh", "Rh", "Rh", "Hf", "Hf", "Hf", "Hf", "Hf", "Rh", "Rh", "Rh", "Rh", "Rh", "Rh", "Rh", "Rh", "Rh", "Rh", "Rh", "Rh", "Rh", "Rh", "Rh"], "cartesian_positions_angstrom": [[-3.221, 6.804, -14.547], [-1.033, 8.185, -14.492], [-2.559, 10.56, -14.494], [1.711, 3.358, -14.452], [-8.484, 10.289, -14.45], [-0.538, 2.016, -14.44], [-1.877, 4.434, -14.395], [-4.762, 9.074, -14.385], [-6.142, 11.52, -14.399], [0.369, 5.762, -14.397], [-5.244, 6.86, -12.661], [2.228, 5.212, -12.529], [-3.753, 5.036, -12.519], [3.378, 2.73, -12.506], [-4.247, 11.186, -12.403], [-2.974, 8.687, -12.2], [0.1, 3.561, -12.163], [-1.424, 6.191, -12.156], [-7.848, 11.402, -12.107], [-6.055, 8.952, -12.046], [-1.576, 4.41, -10.496], [-0.046, 1.765, -10.448], [-3.078, 7.048, -10.434], [-6.145, 12.433, -10.398], [1.571, 4.441, -10.394], [0.031, 7.123, -10.395], [-7.746, 9.759, -10.379], [-4.589, 9.795, -10.368], [-6.158, 7.112, -10.317], [-0.014, 3.552, -9.811], [-1.531, 6.204, -9.796], [1.526, 0.901, -9.776], [-3.078, 8.862, -9.77], [1.538, 6.214, -9.748], [3.077, 3.548, -9.735], [-4.635, 11.545, -9.716], [-6.17, 8.898, -9.738], [-4.618, 6.229, -9.732], [-0.002, 3.556, -7.903], [-1.529, 6.21, -7.893], [1.528, 0.897, -7.879], [-3.068, 3.555, -7.868], [3.08, 3.555, -7.858], [-3.075, 8.869, -7.858], [-4.621, 11.547, -7.838], [-4.611, 6.222, -7.848], [-6.16, 8.893, -7.85], [0.003, 5.327, -7.267], [1.532, 2.67, -7.263], [-1.535, 7.985, -7.256], [-3.076, 10.65, -7.248], [-1.529, 2.67, -7.253], [-3.068, 5.335, -7.253], [-6.166, 10.665, -7.244], [-9.226, 10.661, -7.241], [-4.619, 8.002, -7.243], [-6.159, 10.662, -5.344], [-4.614, 7.996, -5.342], [-3.075, 10.655, -5.345], [-3.071, 5.331, -5.352], [-1.536, 7.988, -5.351], [-1.534, 2.668, -5.354], [0.003, 5.328, -5.36], [0.002, 0.004, -5.345], [1.535, 2.668, -5.357], [1.537, 0.894, -4.719], [-6.154, 8.883, -4.72], [-4.615, 11.546, -4.723], [-4.614, 6.217, -4.725], [-3.073, 8.88, -4.721], [1.539, 6.218, -4.726], [-1.534, 6.215, -4.722], [3.076, 3.554, -4.725], [0.001, 3.555, -4.723], [1.538, 0.888, -2.831], [-6.153, 8.882, -2.831], [-4.615, 11.546, -2.831], [-4.615, 6.217, -2.831], [-3.077, 8.882, -2.831], [1.538, 6.217, -2.831], [-1.538, 6.217, -2.831], [3.077, 3.553, -2.831], [0.0, 3.553, -2.831], [0.0, 1.776, -2.204], [-7.692, 9.77, -2.204], [-6.153, 12.434, -2.204], [-1.538, 9.77, -2.204], [-4.615, 9.77, -2.204], [0.0, 7.105, -2.204], [-3.077, 7.105, -2.204], [1.538, 4.441, -2.204], [-1.538, 4.441, -2.204], [0.0, 1.776, -0.317], [-7.692, 9.77, -0.317], [-6.153, 12.434, -0.317], [-1.538, 9.77, -0.317], [-4.615, 9.77, -0.317], [0.0, 7.105, -0.317], [-3.077, 7.105, -0.317], [1.538, 4.441, -0.317], [-1.538, 4.441, -0.317], [-6.153, 10.658, 0.307], [-4.615, 7.993, 0.307], [-3.077, 10.658, 0.307], [-3.077, 5.329, 0.307], [-1.538, 7.993, 0.307], [-1.538, 2.664, 0.307], [0.0, 5.329, 0.307], [0.0, 0.0, 0.307], [1.538, 2.664, 0.307], [-6.153, 10.658, 2.2], [-4.615, 7.993, 2.2], [-3.077, 10.658, 2.2], [-3.077, 5.329, 2.2], [-1.538, 7.993, 2.2], [-1.538, 2.664, 2.2], [0.0, 5.329, 2.2], [0.0, 0.0, 2.2], [1.538, 2.664, 2.2], [0.0, 1.776, 2.831], [-7.692, 9.77, 2.831], [-6.153, 12.434, 2.831], [-1.538, 9.77, 2.831], [-4.615, 9.77, 2.831], [0.0, 7.105, 2.831], [-3.077, 7.105, 2.831], [1.538, 4.441, 2.831], [-1.538, 4.441, 2.831], [-0.005, 1.782, 4.707], [-7.7, 9.776, 4.699], [-6.15, 12.423, 4.705], [-1.545, 9.775, 4.705], [-4.612, 9.756, 4.699], [0.008, 7.104, 4.736], [-3.072, 7.095, 4.707], [1.543, 4.445, 4.737], [-1.542, 4.437, 4.724], [1.527, 0.901, 5.33], [-6.167, 8.898, 5.325], [-4.605, 11.523, 5.325], [-4.624, 6.235, 5.349], [-3.07, 8.863, 5.331], [1.55, 6.222, 5.426], [-1.535, 6.208, 5.351], [3.089, 3.533, 5.349], [-0.004, 3.557, 5.351], [-6.189, 8.93, 7.194], [-4.589, 11.486, 7.194], [1.514, 0.915, 7.203], [-3.063, 8.843, 7.204], [-1.539, 6.208, 7.232], [-0.006, 3.552, 7.231], [-4.653, 6.27, 7.231], [3.106, 3.49, 7.231], [-3.06, 3.558, 7.367], [-6.189, 10.734, 7.832], [-3.026, 10.585, 7.832], [-4.665, 8.1, 7.843], [-4.546, 13.221, 7.842], [-1.512, 7.954, 7.868], [1.52, 2.702, 7.868], [-1.474, 2.576, 7.907], [-3.119, 5.424, 7.907], [-0.012, 5.318, 7.907], [-4.928, 8.594, 9.678], [-4.247, 12.742, 9.678], [-6.388, 11.119, 9.684], [-2.791, 10.219, 9.685], [-3.414, 5.982, 9.727], [-1.138, 2.036, 9.729], [1.39, 2.962, 9.747], [-1.35, 7.713, 9.748], [-0.009, 5.322, 9.799], [-4.594, 10.662, 11.042], [-6.905, 9.338, 11.043], [3.217, 2.451, 11.068], [-5.496, 6.886, 11.071], [0.909, 1.128, 11.074], [-3.18, 8.211, 11.077], [0.499, 7.136, 11.233], [1.815, 4.853, 11.234], [-0.473, 3.531, 11.262], [-1.79, 5.815, 11.263], [-5.072, 8.825, 13.184], [-4.124, 12.512, 13.184], [1.396, 2.952, 13.252], [-1.357, 7.724, 13.254], [-2.291, 4.004, 13.277], [-6.461, 11.226, 13.263], [-2.739, 10.108, 13.263], [-3.688, 6.425, 13.312], [-0.895, 1.583, 13.312], [0.019, 5.338, 13.435], [0.944, 1.064, 15.244], [-4.605, 10.666, 15.222], [-1.835, 5.88, 15.286], [1.882, 4.793, 15.285], [-5.527, 6.947, 15.238], [-0.437, 3.455, 15.285], [3.252, 2.395, 15.241], [-3.218, 8.278, 15.242], [0.481, 7.219, 15.285], [-6.912, 9.333, 15.222], [-0.895, 1.597, 17.275], [-6.46, 11.194, 17.239], [-3.68, 6.421, 17.262], [0.036, 5.337, 17.252], [-2.768, 10.144, 17.233], [1.418, 2.928, 17.263], [-4.145, 12.518, 17.247], [-1.362, 7.751, 17.254], [-2.278, 4.001, 17.262], [-5.079, 8.811, 17.231], [0.944, 1.073, 19.258], [-4.648, 10.655, 19.245], [-1.788, 5.867, 19.212], [1.878, 4.816, 19.27], [-5.531, 6.95, 19.233], [-0.43, 3.486, 19.244], [3.24, 2.401, 19.263], [-3.226, 8.293, 19.222], [0.509, 7.209, 19.257], [-6.935, 9.323, 19.256]]}, "structure_relaxed_in_r2scan": {"lattice_angstrom": [[4.615, 2.664, 0.0], [-9.23, 10.658, 0.0], [-0.296, -0.344, 35.733]], "species": ["Hf", "Rh", "Hf", "Rh", "Rh", "Hf", "Rh", "Rh", "Hf", "Hf", "Si", "Rh", "Rh", "Rh", "Rh", "Rh", "Rh", "Rh", "Rh", "Rh", "Si", "Si", "Si", "Si", "Si", "Si", "Si", "Si", "Si", "C", "C", "C", "C", "C", "C", "C", "C", "C", "Si", "Si", "Si", "Si", "Si", "Si", "Si", "Si", "Si", "C", "C", "C", "C", "C", "C", "C", "C", "C", "Si", "Si", "Si", "Si", "Si", "Si", "Si", "Si", "Si", "C", "C", "C", "C", "C", "C", "C", "C", "C", "Si", "Si", "Si", "Si", "Si", "Si", "Si", "Si", "Si", "C", "C", "C", "C", "C", "C", "C", "C", "C", "Si", "Si", "Si", "Si", "Si", "Si", "Si", "Si", "Si", "C", "C", "C", "C", "C", "C", "C", "C", "C", "Si", "Si", "Si", "Si", "Si", "Si", "Si", "Si", "Si", "C", "C", "C", "C", "C", "C", "C", "C", "C", "Si", "Si", "Si", "Si", "Si", "Si", "Si", "Si", "Si", "C", "C", "C", "C", "C", "C", "C", "C", "C", "Si", "Si", "Si", "Si", "Si", "Si", "Si", "Si", "Si", "C", "C", "C", "C", "C", "C", "C", "C", "C", "Si", "Si", "Si", "Si", "Si", "Si", "Si", "Si", "Si", "Rh", "Rh", "Rh", "Rh", "Rh", "Rh", "Rh", "Rh", "Rh", "Rh", "Rh", "Rh", "Rh", "Rh", "Rh", "Hf", "Hf", "Hf", "Hf", "Hf", "Rh", "Rh", "Rh", "Rh", "Rh", "Rh", "Rh", "Rh", "Rh", "Rh", "Hf", "Hf", "Hf", "Hf", "Hf", "Rh", "Rh", "Rh", "Rh", "Rh", "Rh", "Rh", "Rh", "Rh", "Rh", "Rh", "Rh", "Rh", "Rh", "Rh"], "cartesian_positions_angstrom": [[-3.285, 6.751, -14.577], [-1.07, 8.132, -14.506], [-2.541, 10.531, -14.536], [1.695, 3.316, -14.466], [-8.52, 10.24, -14.459], [-0.558, 1.965, -14.472], [-1.926, 4.378, -14.427], [-4.796, 9.123, -14.446], [-6.17, 11.464, -14.451], [0.332, 5.692, -14.42], [-5.317, 6.753, -12.637], [2.238, 5.177, -12.565], [-3.801, 4.93, -12.567], [3.342, 2.606, -12.536], [-4.217, 11.075, -12.43], [-3.132, 8.432, -12.411], [0.086, 3.542, -12.218], [-1.458, 6.078, -12.226], [-7.92, 11.365, -12.149], [-6.058, 8.896, -12.059], [-1.57, 4.421, -10.496], [-0.026, 1.78, -10.446], [-3.066, 7.117, -10.418], [-6.142, 12.448, -10.379], [1.567, 4.451, -10.411], [0.028, 7.133, -10.404], [-7.733, 9.767, -10.394], [-4.568, 9.789, -10.38], [-6.155, 7.118, -10.314], [-0.003, 3.565, -9.801], [-1.531, 6.232, -9.795], [1.543, 0.906, -9.77], [-3.065, 8.898, -9.714], [1.536, 6.223, -9.749], [3.085, 3.571, -9.736], [-4.63, 11.554, -9.717], [-6.155, 8.909, -9.735], [-4.602, 6.245, -9.73], [0.002, 3.563, -7.904], [-1.527, 6.221, -7.897], [1.536, 0.902, -7.881], [-3.066, 3.561, -7.873], [3.086, 3.565, -7.863], [-3.069, 8.886, -7.835], [-4.613, 11.552, -7.842], [-4.605, 6.23, -7.851], [-6.151, 8.902, -7.853], [0.006, 5.335, -7.263], [1.538, 2.676, -7.259], [-1.528, 7.993, -7.242], [-3.069, 10.668, -7.231], [-1.527, 2.677, -7.247], [-3.063, 5.339, -7.249], [-6.158, 10.672, -7.238], [-9.222, 10.667, -7.239], [-4.615, 8.008, -7.23], [-6.156, 10.666, -5.345], [-4.614, 7.999, -5.34], [-3.072, 10.663, -5.34], [-3.068, 5.334, -5.353], [-1.532, 7.991, -5.348], [-1.532, 2.673, -5.354], [0.002, 5.332, -5.361], [0.004, 0.008, -5.348], [1.537, 2.672, -5.358], [1.539, 0.896, -4.716], [-6.152, 8.889, -4.713], [-4.614, 11.551, -4.717], [-4.61, 6.22, -4.718], [-3.072, 8.884, -4.716], [1.54, 6.22, -4.723], [-1.533, 6.218, -4.717], [3.078, 3.558, -4.722], [0.003, 3.559, -4.719], [1.538, 0.888, -2.831], [-6.153, 8.882, -2.831], [-4.615, 11.546, -2.831], [-4.615, 6.217, -2.831], [-3.077, 8.882, -2.831], [1.538, 6.217, -2.831], [-1.538, 6.217, -2.831], [3.077, 3.553, -2.831], [0.0, 3.553, -2.831], [0.0, 1.776, -2.204], [-7.692, 9.77, -2.204], [-6.153, 12.434, -2.204], [-1.538, 9.77, -2.204], [-4.615, 9.77, -2.204], [0.0, 7.105, -2.204], [-3.077, 7.105, -2.204], [1.538, 4.441, -2.204], [-1.538, 4.441, -2.204], [0.0, 1.776, -0.317], [-7.692, 9.77, -0.317], [-6.153, 12.434, -0.317], [-1.538, 9.77, -0.317], [-4.615, 9.77, -0.317], [0.0, 7.105, -0.317], [-3.077, 7.105, -0.317], [1.538, 4.441, -0.317], [-1.538, 4.441, -0.317], [-6.153, 10.658, 0.307], [-4.615, 7.993, 0.307], [-3.077, 10.658, 0.307], [-3.077, 5.329, 0.307], [-1.538, 7.993, 0.307], [-1.538, 2.664, 0.307], [0.0, 5.329, 0.307], [0.0, 0.0, 0.307], [1.538, 2.664, 0.307], [-6.153, 10.658, 2.2], [-4.615, 7.993, 2.2], [-3.077, 10.658, 2.2], [-3.077, 5.329, 2.2], [-1.538, 7.993, 2.2], [-1.538, 2.664, 2.2], [0.0, 5.329, 2.2], [0.0, 0.0, 2.2], [1.538, 2.664, 2.2], [0.0, 1.776, 2.831], [-7.692, 9.77, 2.831], [-6.153, 12.434, 2.831], [-1.538, 9.77, 2.831], [-4.615, 9.77, 2.831], [0.0, 7.105, 2.831], [-3.077, 7.105, 2.831], [1.538, 4.441, 2.831], [-1.538, 4.441, 2.831], [-0.004, 1.782, 4.711], [-7.701, 9.776, 4.705], [-6.151, 12.423, 4.71], [-1.546, 9.777, 4.711], [-4.613, 9.758, 4.705], [0.006, 7.107, 4.736], [-3.074, 7.098, 4.712], [1.543, 4.443, 4.736], [-1.54, 4.439, 4.725], [1.527, 0.9, 5.329], [-6.169, 8.9, 5.326], [-4.607, 11.523, 5.326], [-4.626, 6.237, 5.347], [-3.07, 8.865, 5.329], [1.548, 6.221, 5.406], [-1.535, 6.211, 5.346], [3.089, 3.532, 5.347], [-0.003, 3.557, 5.346], [-6.189, 8.928, 7.203], [-4.591, 11.49, 7.202], [1.518, 0.91, 7.208], [-3.067, 8.851, 7.208], [-1.534, 6.214, 7.23], [-0.001, 3.556, 7.23], [-4.653, 6.268, 7.232], [3.102, 3.491, 7.232], [-3.074, 3.553, 7.338], [-6.187, 10.732, 7.838], [-3.028, 10.588, 7.839], [-4.664, 8.097, 7.846], [-4.548, 13.226, 7.845], [-1.518, 7.961, 7.866], [1.52, 2.697, 7.866], [-1.487, 2.591, 7.877], [-3.111, 5.408, 7.877], [-0.018, 5.317, 7.906], [-4.904, 8.556, 9.7], [-4.268, 12.789, 9.698], [-6.371, 11.097, 9.703], [-2.805, 10.247, 9.703], [-3.347, 5.862, 9.7], [-1.212, 2.156, 9.701], [1.414, 2.92, 9.765], [-1.377, 7.758, 9.765], [-0.008, 5.323, 9.809], [-4.59, 10.672, 11.073], [-6.896, 9.338, 11.069], [3.227, 2.447, 11.115], [-5.495, 6.898, 11.12], [0.93, 1.118, 11.128], [-3.18, 8.239, 11.127], [0.478, 7.152, 11.255], [1.819, 4.83, 11.258], [-0.442, 3.517, 11.277], [-1.788, 5.85, 11.28], [-5.07, 8.832, 13.2], [-4.121, 12.507, 13.198], [1.4, 2.951, 13.275], [-1.358, 7.726, 13.277], [-2.287, 4.009, 13.277], [-6.456, 11.225, 13.288], [-2.732, 10.11, 13.289], [-3.683, 6.421, 13.328], [-0.896, 1.591, 13.325], [0.022, 5.34, 13.443], [0.942, 1.064, 15.269], [-4.599, 10.667, 15.248], [-1.835, 5.877, 15.303], [1.882, 4.796, 15.302], [-5.52, 6.946, 15.272], [-0.439, 3.456, 15.303], [3.254, 2.398, 15.268], [-3.22, 8.276, 15.27], [0.486, 7.217, 15.305], [-6.908, 9.334, 15.248], [-0.899, 1.594, 17.282], [-6.456, 11.205, 17.245], [-3.678, 6.416, 17.28], [0.034, 5.336, 17.258], [-2.758, 10.136, 17.245], [1.41, 2.93, 17.291], [-4.14, 12.518, 17.27], [-1.363, 7.744, 17.286], [-2.282, 3.999, 17.291], [-5.075, 8.818, 17.26], [0.943, 1.07, 19.277], [-4.642, 10.664, 19.266], [-1.791, 5.867, 19.243], [1.88, 4.808, 19.296], [-5.527, 6.962, 19.262], [-0.433, 3.477, 19.27], [3.241, 2.404, 19.288], [-3.217, 8.287, 19.26], [0.501, 7.198, 19.284], [-6.935, 9.33, 19.256]]}}, {"contact_face": "(110)", "contact_strains_percent": [4.8, -3.8], "area_angstrom2": 65.6, "formula": "C64Hf16Rh50Si73", "electron_barrier_eV": 1.6, "hole_barrier_eV": 1.31, "interface_energy_J_per_m2": 1.03, "rough_electron_barrier_at_the_opposite_face_eV": 0.91, "k_mesh": [6, 2, 1], "largest_force_eV_per_angstrom": 0.084, "relaxation_settled": true, "thickest_mixed_layer_angstrom": 2.4, "contact_atoms": 66, "contact_atoms_over_3.6_angstrom_from_the_semiconductors": 39, "structure_from_the_learned_potential": {"lattice_angstrom": [[4.615, 2.664, 0.0], [-6.153, 10.658, 0.0], [3.723, -2.008, 37.335]], "species": ["Rh", "Rh", "Rh", "Rh", "Rh", "Rh", "Hf", "Hf", "Hf", "Rh", "Rh", "Rh", "Si", "Rh", "Rh", "Rh", "Rh", "Rh", "Si", "Si", "Si", "Si", "Si", "Si", "Si", "Si", "C", "C", "C", "C", "C", "C", "C", "C", "Si", "Si", "Si", "Si", "Si", "Si", "Si", "Si", "C", "C", "C", "C", "C", "C", "C", "C", "Si", "Si", "Si", "Si", "Si", "Si", "Si", "Si", "C", "C", "C", "C", "C", "C", "C", "C", "Si", "Si", "Si", "Si", "Si", "Si", "Si", "Si", "C", "C", "C", "C", "C", "C", "C", "C", "Si", "Si", "Si", "Si", "Si", "Si", "Si", "Si", "C", "C", "C", "C", "C", "C", "C", "C", "Si", "Si", "Si", "Si", "Si", "Si", "Si", "Si", "C", "C", "C", "C", "C", "C", "C", "C", "Si", "Si", "Si", "Si", "Si", "Si", "Si", "Si", "C", "C", "C", "C", "C", "C", "C", "C", "Si", "Si", "Si", "Si", "Si", "Si", "Si", "Si", "C", "C", "C", "C", "C", "C", "C", "C", "Si", "Si", "Si", "Si", "Si", "Si", "Hf", "Si", "Rh", "Rh", "Rh", "Rh", "Rh", "Rh", "Si", "Rh", "Rh", "Hf", "Rh", "Hf", "Hf", "Rh", "Rh", "Rh", "Rh", "Rh", "Rh", "Hf", "Hf", "Hf", "Rh", "Rh", "Rh", "Rh", "Rh", "Rh", "Rh", "Rh", "Rh", "Hf", "Hf", "Hf", "Rh", "Rh", "Rh", "Rh", "Rh", "Rh", "Rh", "Rh", "Rh", "Hf", "Hf", "Hf", "Rh", "Rh", "Rh"], "cartesian_positions_angstrom": [[-0.741, 4.91, -14.915], [3.692, 2.739, -14.933], [-0.404, 9.83, -14.929], [1.405, 1.431, -14.776], [-2.684, 8.505, -14.788], [1.585, 6.254, -14.748], [-0.787, 2.412, -13.563], [-2.926, 6.123, -13.564], [-4.888, 9.623, -13.58], [-2.537, 10.977, -13.548], [1.458, 3.796, -13.122], [-0.608, 7.373, -13.131], [-0.413, 5.101, -12.644], [3.756, 2.748, -12.245], [-0.366, 9.883, -12.244], [1.827, 6.396, -12.102], [-2.802, 8.706, -12.045], [1.52, 1.226, -12.043], [-0.058, 7.139, -10.528], [1.535, 4.374, -10.531], [-4.654, 9.75, -10.491], [-0.034, 1.77, -10.373], [-3.1, 7.084, -10.375], [-1.496, 4.469, -10.332], [-1.553, 9.792, -10.277], [-3.066, 12.413, -10.279], [1.509, 6.202, -9.837], [-0.009, 8.862, -9.749], [3.052, 3.557, -9.749], [0.01, 3.542, -9.766], [-1.544, 6.236, -9.766], [-3.109, 8.885, -9.749], [-4.631, 11.518, -9.747], [-1.535, 11.55, -9.71], [1.538, 6.218, -7.924], [-1.533, 6.227, -7.875], [0.009, 3.554, -7.875], [0.002, 8.872, -7.857], [3.068, 3.561, -7.857], [-3.084, 8.88, -7.858], [-4.622, 11.543, -7.858], [-1.532, 11.551, -7.83], [-1.543, 2.676, -7.268], [-3.07, 5.322, -7.268], [0.009, 5.335, -7.272], [1.537, 2.662, -7.247], [-1.542, 7.996, -7.247], [-3.08, 10.657, -7.246], [0.004, 10.652, -7.238], [4.61, 2.672, -7.238], [-4.612, 7.991, -5.34], [-3.079, 10.657, -5.343], [-3.072, 5.324, -5.359], [-1.537, 7.992, -5.347], [-1.541, 2.671, -5.359], [0.006, 5.333, -5.361], [-0.001, 0.005, -5.341], [1.538, 2.667, -5.347], [-1.539, 11.546, -4.722], [1.538, 0.89, -4.719], [0.003, 8.878, -4.724], [-3.075, 8.881, -4.719], [1.54, 6.218, -4.725], [-1.536, 6.214, -4.729], [3.075, 3.558, -4.724], [-0.002, 3.556, -4.729], [-1.538, 11.546, -2.831], [1.538, 0.888, -2.831], [0.0, 8.882, -2.831], [-3.077, 8.882, -2.831], [1.538, 6.217, -2.831], [-1.538, 6.217, -2.831], [3.077, 3.553, -2.831], [0.0, 3.553, -2.831], [-3.077, 12.434, -2.204], [0.0, 1.776, -2.204], [-1.538, 9.77, -2.204], [-4.615, 9.77, -2.204], [0.0, 7.105, -2.204], [-3.077, 7.105, -2.204], [1.538, 4.441, -2.204], [-1.538, 4.441, -2.204], [-3.077, 12.434, -0.317], [0.0, 1.776, -0.317], [-1.538, 9.77, -0.317], [-4.615, 9.77, -0.317], [0.0, 7.105, -0.317], [-3.077, 7.105, -0.317], [1.538, 4.441, -0.317], [-1.538, 4.441, -0.317], [-4.615, 7.993, 0.307], [-3.077, 10.658, 0.307], [-3.077, 5.329, 0.307], [-1.538, 7.993, 0.307], [-1.538, 2.664, 0.307], [0.0, 5.329, 0.307], [0.0, 0.0, 0.307], [1.538, 2.664, 0.307], [-4.615, 7.993, 2.2], [-3.077, 10.658, 2.2], [-3.077, 5.329, 2.2], [-1.538, 7.993, 2.2], [-1.538, 2.664, 2.2], [0.0, 5.329, 2.2], [0.0, 0.0, 2.2], [1.538, 2.664, 2.2], [-3.077, 12.434, 2.831], [0.0, 1.776, 2.831], [-1.538, 9.77, 2.831], [-4.615, 9.77, 2.831], [0.0, 7.105, 2.831], [-3.077, 7.105, 2.831], [1.538, 4.441, 2.831], [-1.538, 4.441, 2.831], [-3.076, 12.437, 4.729], [-0.009, 1.778, 4.716], [-1.535, 9.77, 4.713], [-4.62, 9.765, 4.724], [0.011, 7.097, 4.713], [-3.068, 7.111, 4.71], [1.531, 4.435, 4.731], [-1.541, 4.437, 4.717], [-1.547, 11.539, 5.373], [1.53, 0.892, 5.334], [0.01, 8.875, 5.311], [-3.072, 8.892, 5.34], [1.552, 6.204, 5.366], [-1.53, 6.216, 5.329], [3.074, 3.565, 5.371], [-0.019, 3.542, 5.362], [0.012, 8.855, 7.184], [1.521, 0.896, 7.211], [-1.528, 6.23, 7.215], [-3.058, 8.877, 7.235], [-0.029, 3.543, 7.259], [3.067, 3.575, 7.275], [1.567, 6.206, 7.274], [-1.549, 11.516, 7.284], [-4.578, 7.962, 7.795], [4.604, 2.663, 7.826], [-3.051, 5.321, 7.814], [-1.524, 7.995, 7.825], [0.001, 5.334, 7.83], [1.532, 2.667, 7.836], [-3.146, 10.655, 7.892], [-1.539, 2.663, 8.044], [-4.296, 7.62, 9.628], [0.223, 5.045, 9.66], [-6.054, 10.59, 9.676], [1.438, 3.022, 9.672], [-3.076, 5.574, 9.694], [-3.559, 10.666, 9.799], [-1.254, 7.876, 10.004], [2.93, 5.311, 10.146], [-1.532, 11.149, 10.702], [1.024, 6.541, 11.235], [-1.373, 5.187, 11.266], [3.134, 3.043, 11.269], [0.893, 1.471, 11.245], [-3.234, 8.883, 11.336], [-0.329, 10.406, 12.505], [-1.39, 2.726, 12.622], [-3.422, 6.126, 12.773], [0.894, 4.05, 12.786], [-5.585, 9.979, 12.914], [-3.268, 11.27, 12.952], [-1.148, 7.484, 13.047], [-3.418, 8.673, 14.193], [1.056, 6.429, 14.158], [3.034, 3.017, 14.185], [-1.251, 5.087, 14.184], [0.73, 1.68, 14.201], [-1.204, 9.955, 14.483], [-3.466, 6.208, 15.588], [-5.572, 9.863, 15.641], [-1.427, 2.719, 15.578], [-1.168, 7.534, 15.654], [-3.276, 11.192, 15.63], [0.884, 4.059, 15.568], [1.013, 6.466, 16.973], [-1.023, 10.059, 17.094], [3.033, 2.96, 16.966], [-1.295, 5.127, 16.974], [-3.346, 8.714, 16.955], [0.724, 1.63, 16.985], [-1.17, 7.591, 18.376], [-3.244, 11.167, 18.358], [0.868, 4.048, 18.344], [-3.474, 6.258, 18.345], [-5.542, 9.832, 18.382], [-1.437, 2.712, 18.369], [-1.296, 5.141, 19.714], [-3.364, 8.72, 19.707], [0.738, 1.61, 19.759], [1.014, 6.474, 19.747], [-1.062, 10.061, 19.785], [3.05, 2.944, 19.688], [-3.491, 6.265, 21.085], [-5.546, 9.835, 21.148], [-1.436, 2.709, 21.144], [-1.17, 7.603, 21.073], [-3.24, 11.161, 21.102], [0.871, 4.04, 21.1]]}, "structure_relaxed_in_r2scan": {"lattice_angstrom": [[4.615, 2.664, 0.0], [-6.153, 10.658, 0.0], [3.714, -2.024, 37.34]], "species": ["Rh", "Rh", "Rh", "Rh", "Rh", "Rh", "Hf", "Hf", "Hf", "Rh", "Rh", "Rh", "Si", "Rh", "Rh", "Rh", "Rh", "Rh", "Si", "Si", "Si", "Si", "Si", "Si", "Si", "Si", "C", "C", "C", "C", "C", "C", "C", "C", "Si", "Si", "Si", "Si", "Si", "Si", "Si", "Si", "C", "C", "C", "C", "C", "C", "C", "C", "Si", "Si", "Si", "Si", "Si", "Si", "Si", "Si", "C", "C", "C", "C", "C", "C", "C", "C", "Si", "Si", "Si", "Si", "Si", "Si", "Si", "Si", "C", "C", "C", "C", "C", "C", "C", "C", "Si", "Si", "Si", "Si", "Si", "Si", "Si", "Si", "C", "C", "C", "C", "C", "C", "C", "C", "Si", "Si", "Si", "Si", "Si", "Si", "Si", "Si", "C", "C", "C", "C", "C", "C", "C", "C", "Si", "Si", "Si", "Si", "Si", "Si", "Si", "Si", "C", "C", "C", "C", "C", "C", "C", "C", "Si", "Si", "Si", "Si", "Si", "Si", "Si", "Si", "C", "C", "C", "C", "C", "C", "C", "C", "Si", "Si", "Si", "Si", "Si", "Si", "Hf", "Si", "Rh", "Rh", "Rh", "Rh", "Rh", "Rh", "Si", "Rh", "Rh", "Hf", "Rh", "Hf", "Hf", "Rh", "Rh", "Rh", "Rh", "Rh", "Rh", "Hf", "Hf", "Hf", "Rh", "Rh", "Rh", "Rh", "Rh", "Rh", "Rh", "Rh", "Rh", "Hf", "Hf", "Hf", "Rh", "Rh", "Rh", "Rh", "Rh", "Rh", "Rh", "Rh", "Rh", "Hf", "Hf", "Hf", "Rh", "Rh", "Rh"], "cartesian_positions_angstrom": [[-0.703, 4.933, -14.907], [3.688, 2.739, -14.901], [-0.408, 9.83, -14.916], [1.389, 1.436, -14.786], [-2.689, 8.496, -14.799], [1.606, 6.268, -14.761], [-0.798, 2.437, -13.583], [-2.915, 6.104, -13.588], [-4.884, 9.625, -13.591], [-2.534, 10.98, -13.552], [1.473, 3.776, -13.126], [-0.617, 7.401, -13.136], [-0.378, 5.125, -12.639], [3.789, 2.761, -12.231], [-0.349, 9.919, -12.242], [1.817, 6.392, -12.091], [-2.796, 8.712, -12.065], [1.535, 1.224, -12.06], [-0.061, 7.133, -10.527], [1.531, 4.374, -10.533], [-4.661, 9.744, -10.497], [-0.032, 1.769, -10.385], [-3.103, 7.082, -10.386], [-1.508, 4.46, -10.338], [-1.557, 9.781, -10.284], [-3.075, 12.407, -10.283], [1.496, 6.192, -9.821], [-0.013, 8.856, -9.745], [3.049, 3.553, -9.751], [0.003, 3.539, -9.763], [-1.55, 6.228, -9.762], [-3.112, 8.88, -9.747], [-4.635, 11.516, -9.745], [-1.548, 11.539, -9.707], [1.529, 6.212, -7.923], [-1.537, 6.224, -7.879], [0.006, 3.552, -7.88], [0.004, 8.871, -7.858], [3.07, 3.561, -7.862], [-3.081, 8.882, -7.862], [-4.617, 11.542, -7.862], [-1.533, 11.549, -7.834], [-1.544, 2.673, -7.262], [-3.071, 5.319, -7.261], [0.002, 5.331, -7.261], [1.538, 2.661, -7.245], [-1.542, 7.996, -7.243], [-3.08, 10.656, -7.237], [0.004, 10.652, -7.236], [4.612, 2.671, -7.237], [-4.612, 7.99, -5.344], [-3.079, 10.656, -5.344], [-3.074, 5.322, -5.36], [-1.54, 7.992, -5.35], [-1.543, 2.67, -5.36], [0.002, 5.33, -5.361], [-0.002, 0.004, -5.344], [1.537, 2.664, -5.35], [-1.538, 11.546, -4.72], [1.538, 0.889, -4.717], [0.002, 8.877, -4.722], [-3.077, 8.881, -4.716], [1.537, 6.216, -4.722], [-1.539, 6.215, -4.726], [3.074, 3.556, -4.722], [-0.002, 3.554, -4.726], [-1.538, 11.546, -2.831], [1.538, 0.888, -2.831], [0.0, 8.882, -2.831], [-3.077, 8.882, -2.831], [1.538, 6.217, -2.831], [-1.538, 6.217, -2.831], [3.077, 3.553, -2.831], [0.0, 3.553, -2.831], [-3.077, 12.434, -2.204], [0.0, 1.776, -2.204], [-1.538, 9.77, -2.204], [-4.615, 9.77, -2.204], [0.0, 7.105, -2.204], [-3.077, 7.105, -2.204], [1.538, 4.441, -2.204], [-1.538, 4.441, -2.204], [-3.077, 12.434, -0.317], [0.0, 1.776, -0.317], [-1.538, 9.77, -0.317], [-4.615, 9.77, -0.317], [0.0, 7.105, -0.317], [-3.077, 7.105, -0.317], [1.538, 4.441, -0.317], [-1.538, 4.441, -0.317], [-4.615, 7.993, 0.307], [-3.077, 10.658, 0.307], [-3.077, 5.329, 0.307], [-1.538, 7.993, 0.307], [-1.538, 2.664, 0.307], [0.0, 5.329, 0.307], [0.0, 0.0, 0.307], [1.538, 2.664, 0.307], [-4.615, 7.993, 2.2], [-3.077, 10.658, 2.2], [-3.077, 5.329, 2.2], [-1.538, 7.993, 2.2], [-1.538, 2.664, 2.2], [0.0, 5.329, 2.2], [0.0, 0.0, 2.2], [1.538, 2.664, 2.2], [-3.077, 12.434, 2.831], [0.0, 1.776, 2.831], [-1.538, 9.77, 2.831], [-4.615, 9.77, 2.831], [0.0, 7.105, 2.831], [-3.077, 7.105, 2.831], [1.538, 4.441, 2.831], [-1.538, 4.441, 2.831], [-3.077, 12.44, 4.73], [-0.01, 1.78, 4.718], [-1.537, 9.773, 4.717], [-4.619, 9.768, 4.729], [0.008, 7.1, 4.718], [-3.07, 7.11, 4.717], [1.531, 4.44, 4.732], [-1.543, 4.439, 4.721], [-1.548, 11.541, 5.368], [1.53, 0.896, 5.328], [0.007, 8.878, 5.31], [-3.07, 8.893, 5.339], [1.548, 6.209, 5.361], [-1.532, 6.216, 5.329], [3.073, 3.567, 5.362], [-0.019, 3.545, 5.355], [0.005, 8.858, 7.187], [1.521, 0.905, 7.204], [-1.528, 6.232, 7.219], [-3.062, 8.877, 7.237], [-0.026, 3.548, 7.256], [3.065, 3.582, 7.266], [1.562, 6.213, 7.272], [-1.552, 11.523, 7.281], [-4.588, 7.97, 7.782], [4.607, 2.672, 7.822], [-3.056, 5.329, 7.815], [-1.521, 7.996, 7.837], [0.004, 5.334, 7.831], [1.535, 2.674, 7.832], [-3.152, 10.66, 7.89], [-1.544, 2.668, 8.023], [-4.329, 7.634, 9.611], [0.205, 5.056, 9.679], [-6.069, 10.629, 9.665], [1.433, 3.002, 9.679], [-3.082, 5.569, 9.695], [-3.538, 10.651, 9.799], [-1.244, 7.871, 10.036], [2.87, 5.288, 10.129], [-1.554, 11.186, 10.704], [1.036, 6.558, 11.245], [-1.38, 5.248, 11.292], [3.141, 3.042, 11.273], [0.922, 1.446, 11.25], [-3.24, 8.874, 11.336], [-0.335, 10.358, 12.429], [-1.391, 2.709, 12.621], [-3.412, 6.143, 12.843], [0.891, 4.032, 12.813], [-5.563, 9.94, 12.948], [-3.254, 11.244, 12.963], [-1.142, 7.506, 13.068], [-3.385, 8.692, 14.188], [1.061, 6.425, 14.145], [3.045, 3.006, 14.176], [-1.237, 5.078, 14.18], [0.74, 1.666, 14.194], [-1.138, 9.998, 14.466], [-3.443, 6.216, 15.594], [-5.554, 9.859, 15.647], [-1.418, 2.716, 15.57], [-1.156, 7.563, 15.663], [-3.254, 11.175, 15.629], [0.891, 4.051, 15.574], [1.02, 6.462, 16.973], [-1.029, 10.048, 17.088], [3.039, 2.957, 16.963], [-1.295, 5.129, 16.98], [-3.352, 8.702, 16.979], [0.733, 1.62, 16.989], [-1.173, 7.586, 18.38], [-3.242, 11.157, 18.357], [0.87, 4.034, 18.346], [-3.48, 6.253, 18.349], [-5.54, 9.821, 18.385], [-1.439, 2.709, 18.361], [-1.301, 5.137, 19.717], [-3.367, 8.712, 19.727], [0.74, 1.603, 19.757], [1.011, 6.471, 19.74], [-1.06, 10.048, 19.778], [3.052, 2.937, 19.683], [-3.499, 6.253, 21.096], [-5.535, 9.817, 21.139], [-1.435, 2.715, 21.125], [-1.185, 7.592, 21.081], [-3.239, 11.161, 21.114], [0.883, 4.028, 21.107]]}}], "notes_on_the_results": {"notes": ["in 1 of its 2 cells the two crystals have mixed, so the interface isn't abrupt: the barrier there is that of the mixed layer found, and not of the contact's own crystal and face, and the interface energy includes the heat of that reaction, as far as this thin cell and short search let it go", "the search could add or remove atoms at the chemical potentials given, as if from a reservoir, and the interface energy includes what that gained; had the two crystals been their only source, with pure elements left over, the same cells would give 1.67 J/m², or less if those elements reacted in turn"]}, "run_times": ["structure search with the learned potential PET-MAD, 3 runs (74 to 223 atoms): 457 to 1,199 s each on 16 vCPUs (AMD EPYC).", "r²SCAN relaxation in our DFT code, 2 runs (203 to 223 atoms): 269 to 477 s each on 16 vCPUs (AMD EPYC).", "r²SCAN single point in our DFT code (223 atoms): 1,873 s on 16 vCPUs (AMD EPYC).", "r²SCAN single point in our DFT code (203 atoms): 211 s on 16 vCPUs (AMD EPYC)."]}